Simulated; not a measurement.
{"material": "A free film of monoclinic (P2₁/c) Hf0.5Zr0.5O2 with (001) faces, 6 layers of cations thick, in a 2×1 cell, at its crystal's own lattice, bare, doped with 1 × (2 Gd for Hf and 1 O vacancy) in the cell", "series": ["A free film of Hf0.5Zr0.5O2, 6 layers of cations thick, with 4 in each, at its crystal's own lattice, doped with 1 × (2 Gd for Hf and 1 O vacancy) in the cell. What changes is the phase and its face.", "A free film of a compound in the phase monoclinic (P2₁/c) with (001) faces, 6 layers of cations thick, in a 2×1 cell, at its crystal's own lattice, bare, doped with 1 × (2 Gd for the host's cation and 1 O vacancy) in the cell. What changes is the compound.", "A free film of monoclinic (P2₁/c) Hf0.5Zr0.5O2 with (001) faces, 6 layers of cations thick, in a 2×1 cell, at its crystal's own lattice, bare, doped with 1 × (a dopant's neutral group) in the cell. What changes is the dopant."], "method": "Plane-wave PAW DFT in VASP 6.6.1, with static nuclei and a 600 eV cutoff, on a neutral periodic film of Zr12Hf10Gd2O47 with 14 Å of vacuum and a dipole correction. It was cut from the crystal's r²SCAN+rVV10 structure (indexed on a cell of 5.109, 5.208 and 5.269 Å at 90.0°, 99.2° and 90.0°), with a face of 10.217 × 5.208 Å at 90.0°. Hf and Zr fill alternate planes, which cross the film. The 4f shell of Gd is held in the core. Energies are on a 1×2 k-mesh that is shifted off Γ. Levels are on a 1×2 one with Γ, which can miss a band's edge, and so are HSE06's energies, as differences from r²SCAN+rVV10's. One-shot HSE06 is HSE06's energy and levels on r²SCAN+rVV10's orbitals, without self-consistency. There is no vibrational energy, substrate or electrode. The cell has 24 cation sites, 4 in each layer, so the dopants aren't dilute. At each depth the learned potential PET-MAD, with an electrostatic term of ours, searched their sites and surroundings, from the undoped film's r²SCAN+rVV10 structure. The dopants stay in the named layers of cations, or for an anion beside them, and anything that only balances their charge may lie about a layer further. The middle is only 2 layers under a face's, so it isn't the bulk. It is both central layers, which dopants may share, so the sign of the vacuum's step there can depend on which the search took. A dopant may also take a Zr's place, and that Zr then takes a nearby Hf's in its layer. r²SCAN+rVV10 relaxed the lowest few, with every atom free and steps from PET-MAD, and the other functionals' values are single points on the lowest that keeps the phase, or failing that the lowest. For the solution energy the undoped film takes up 2 cations of bixbyite Gd2O3 and gives off 2 cations of monoclinic HfO2. By our own mark, a doped film keeps its phase if the bonds of the half of its cations that lie furthest from the dopants are, as vectors, within 0.16 Å of the undoped film's on average.", "known_errors": ["r²SCAN+rVV10's segregation energies, against 4 estimated from annealed surfaces (Y in ZrO2 and Al2O3, Ca in MgO and Mg in Al2O3): 143% off on average (our mark is 50%), and 3 are too large in size; 4 of 4 have the right sign. This missed our marks. Their trends across dopants, and the solution energies, are unchecked.", "The crystals' ionisation energies in HSE06, one-shot or self-consistent, against 9 from photoemission on oxides and GaN: 7% off on average (our mark is 10%), and 3 are too large in size; the changes between them are 71% off (mark 50%), and 24 of 27 go the right way. This missed our marks.", "A search with twice the effort, from another seed, found a lower form, by over 0.05 eV a cell, in 3 of 35 of the dopants' depths that keep their phase. The largest gain was 1.05 eV a cell, or 70% of their mean solution energy.", "In PBEsol, Quantum ESPRESSO's energies for each area differ from VASP's by 1.1% on average, in 82 of our bare films.", "On average over the 306 of our bare Hf0.5Zr0.5O2 films that had both, one-shot HSE06 differs from self-consistent HSE06 by 0.2% in the energy for each area, +0.05 eV (+0.6%) in the ionisation energy and +0.13 eV (+2.4%) in the gap.", "A dopant's own empty level may be further off. One-shot gaps are wider than self-consistent ones by 10% in TiO2, 32% in CeO2, and within 5% of them in our other compounds that had both.", "A doped film often has several nearly tied forms, and which is lowest can change the vacuum's step by 1 eV, or as much as its whole size."], "doubts": ["Some of these results are doubtful; see the notes after them."], "thickness_at_the_crystal's_density_nm": 1.56, "segregation_energy_eV_per_Gd": {"about": "The film's energy with the dopants there, over that with them in its middle.", "in the top layer": {"r²SCAN+rVV10": -0.761, "r²SCAN": -0.706, "PBEsol": -0.79, "LDA": -0.953, "one-shot HSE06": -0.736, "methods_agree_on_the_sign": "yes"}, "in the second layer": {"r²SCAN+rVV10": -0.673, "r²SCAN": -0.695, "PBEsol": -0.759, "LDA": -0.769, "one-shot HSE06": -0.802, "methods_agree_on_the_sign": "yes"}}, "about_the_edges": "Against the vacuum beside each face. The film's own edges are its last filled and first empty levels, wherever in the film they lie.", "the_undoped_film's_own_edges_eV": {"r²SCAN+rVV10": {"top": {"ionisation_energy": 7.33, "electron_affinity": 3.25}, "bottom": {"ionisation_energy": 7.81, "electron_affinity": 3.73}, "gap": 4.08}, "one-shot HSE06": {"top": {"ionisation_energy": 8.1, "electron_affinity": 2.8}, "bottom": {"ionisation_energy": 8.58, "electron_affinity": 3.28}, "gap": 5.3}}, "about_the_sites": "Coordinations are Hoppe's effective ones, with their weighted bond lengths, and charges are Bader's. A vacancy's place is the undoped film's O site that is left over when the others are paired with the doped film's anions. Those often move so that two or more sites share the vacancy, and another of them, a few Å away, could then as well have been given.", "with_the_dopants": {"in the top layer": {"search": "PET-MAD relaxed 805 starts, of which 0 left the phase, and r²SCAN+rVV10 relaxed 3. Of PET-MAD's starts, 9 came from the forms that like dopants or hosts take. The others ended +0.05 and +0.14 eV from this one.", "r²SCAN+rVV10_change_in_the_bonds_far_from_them_A": 0.02, "that_change_in_each_layer_from_the_top_A": [0.68, 0.18, 0.07, 0.03, 0.02, 0.02], "solution_energy_eV_per_Gd": {"r²SCAN+rVV10": -0.294, "r²SCAN": -0.193, "PBEsol": -0.299, "LDA": -0.509, "one-shot HSE06": -0.17, "methods_agree_on_the_sign": "yes"}, "change_from_the_undoped_film_in_the_top's_vacuum_over_the_bottom's_eV": {"PBEsol": -0.73, "LDA": -0.72}, "the_film's_own_edges_eV": {"r²SCAN+rVV10": {"top": {"ionisation_energy": 6.62, "electron_affinity": 2.65}, "bottom": {"ionisation_energy": 7.85, "electron_affinity": 3.88}, "gap": 3.97}, "one-shot HSE06": {"top": {"ionisation_energy": 7.39, "electron_affinity": 2.43}, "bottom": {"ionisation_energy": 8.62, "electron_affinity": 3.66}, "gap": 4.96}}, "r²SCAN+rVV10_sites": [{"what": "Gd", "depth_under_the_top_layer_A": -0.01, "coordination": 4.5, "bond_A": 2.21, "bader_charge_e": 2.09}, {"what": "Gd", "depth_under_the_top_layer_A": 0.38, "distances_to_those_before_A": [4.11], "coordination": 5.0, "bond_A": 2.268, "bader_charge_e": 2.07}, {"what": "O vacancy", "depth_under_the_top_layer_A": -1.15, "distances_to_those_before_A": [2.23, 3.03]}]}, "in the second layer": {"search": "PET-MAD relaxed 894 starts, of which 3 left the phase, and r²SCAN+rVV10 relaxed 5. Of PET-MAD's starts, 31 came from the forms that like dopants or hosts take. The others ended +1.41, +1.41, +1.42 and +1.45 eV from this one.", "r²SCAN+rVV10_change_in_the_bonds_far_from_them_A": 0.03, "that_change_in_each_layer_from_the_top_A": [0.93, 0.51, 0.12, 0.05, 0.02, 0.02], "solution_energy_eV_per_Gd": {"r²SCAN+rVV10": -0.206, "r²SCAN": -0.182, "PBEsol": -0.268, "LDA": -0.324, "one-shot HSE06": -0.236, "methods_agree_on_the_sign": "yes"}, "change_from_the_undoped_film_in_the_top's_vacuum_over_the_bottom's_eV": {"r²SCAN+rVV10": 0.01, "r²SCAN": 0.01, "PBEsol": 0.01, "LDA": 0.01}, "the_film's_own_edges_eV": {"r²SCAN+rVV10": {"top": {"ionisation_energy": 7.65, "electron_affinity": 3.29}, "bottom": {"ionisation_energy": 8.12, "electron_affinity": 3.75}, "gap": 4.37}, "one-shot HSE06": {"top": {"ionisation_energy": 8.4, "electron_affinity": 2.85}, "bottom": {"ionisation_energy": 8.87, "electron_affinity": 3.32}, "gap": 5.56}}, "r²SCAN+rVV10_sites": [{"what": "Gd", "depth_under_the_top_layer_A": 2.37, "coordination": 6.4, "bond_A": 2.333, "bader_charge_e": 2.18}, {"what": "Gd", "depth_under_the_top_layer_A": 2.43, "distances_to_those_before_A": [4.76], "coordination": 5.6, "bond_A": 2.286, "bader_charge_e": 2.1}, {"what": "O vacancy", "depth_under_the_top_layer_A": -0.96, "distances_to_those_before_A": [4.77, 3.78]}]}, "in the middle": {"search": "PET-MAD relaxed 827 starts, of which 302 left the phase, and r²SCAN+rVV10 relaxed 3. Of PET-MAD's starts, 31 came from the forms that like dopants or hosts take. The others ended +0.08 and +0.16 eV from this one.", "r²SCAN+rVV10_change_in_the_bonds_far_from_them_A": 0.14, "that_change_in_each_layer_from_the_top_A": [0.05, 0.09, 0.18, 0.5, 0.49, 0.29], "solution_energy_eV_per_Gd": {"r²SCAN+rVV10": 0.467, "r²SCAN": 0.513, "PBEsol": 0.492, "LDA": 0.445, "one-shot HSE06": 0.566, "methods_agree_on_the_sign": "yes"}, "change_from_the_undoped_film_in_the_top's_vacuum_over_the_bottom's_eV": {"PBEsol": 0.54, "LDA": 0.54}, "the_film's_own_edges_eV": {"r²SCAN+rVV10": {"top": {"ionisation_energy": 7.36, "electron_affinity": 4.07}, "bottom": {"ionisation_energy": 7.23, "electron_affinity": 3.94}, "gap": 3.29}, "one-shot HSE06": {"top": {"ionisation_energy": 8.13, "electron_affinity": 3.64}, "bottom": {"ionisation_energy": 8.0, "electron_affinity": 3.5}, "gap": 4.49}}, "r²SCAN+rVV10_sites": [{"what": "Gd", "depth_under_the_top_layer_A": 7.92, "coordination": 7.1, "bond_A": 2.352, "bader_charge_e": 2.14}, {"what": "Gd", "depth_under_the_top_layer_A": 8.16, "distances_to_those_before_A": [4.87], "coordination": 5.9, "bond_A": 2.294, "bader_charge_e": 2.12}, {"what": "O vacancy", "depth_under_the_top_layer_A": 9.33, "distances_to_those_before_A": [4.27, 2.17]}]}}, "r²SCAN+rVV10_structure_with_the_dopants_in_the_top_layer": {"cell_A": [[10.217, 0.0, 0.0], [0.0, 5.208, 0.0], [0.0, 0.0, 29.4]], "fractional_positions": {"O": "0.7138 0.6723 0.7622; 0.9397 0.1750 0.7532; 0.5819 0.1294 0.7428; 0.4173 0.6081 0.7162; 0.9178 0.7250 0.6983; 0.2324 0.2550 0.6821; 0.7432 0.2619 0.6775; 0.2004 0.7709 0.6732; 0.6814 0.7695 0.6707; 0.4989 0.2985 0.6559; 0.9977 0.3085 0.6524; 0.4541 0.8423 0.6239; 0.9676 0.8157 0.6102; 0.2735 0.2564 0.5934; 0.7779 0.2709 0.5893; 0.2329 0.7431 0.5838; 0.7302 0.7591 0.5825; 0.5452 0.1918 0.5645; 0.0475 0.1917 0.5632; 0.5033 0.6870 0.5267; 0.0073 0.6910 0.5218; 0.3179 0.2466 0.5045; 0.8184 0.2505 0.5017; 0.2735 0.7609 0.4951; 0.7741 0.7604 0.4926; 0.5866 0.3128 0.4755; 0.0879 0.3121 0.4746; 0.5557 0.8071 0.4331; 0.0520 0.8081 0.4307; 0.3595 0.2565 0.4157; 0.8589 0.2618 0.4138; 0.3169 0.7458 0.4070; 0.8179 0.7571 0.4021; 0.1240 0.2069 0.3867; 0.6226 0.2280 0.3859; 0.1234 0.7400 0.3364; 0.6196 0.7815 0.3342; 0.8923 0.2629 0.3286; 0.3766 0.1855 0.3276; 0.3797 0.6955 0.3226; 0.8755 0.7680 0.3115; 0.1632 0.2924 0.2946; 0.6564 0.3391 0.2930; 0.1057 0.7930 0.2462; 0.3933 0.8493 0.2418; 0.6731 0.8365 0.2405; 0.9034 0.2887 0.2378", "Zr": "0.7916 0.9760 0.7299; 0.6051 0.4854 0.7186; 0.3336 0.5347 0.6416; 0.8434 0.5575 0.6388; 0.3827 0.9655 0.5525; 0.8882 0.9657 0.5490; 0.4270 0.5469 0.4622; 0.9285 0.5444 0.4596; 0.4703 0.9590 0.3726; 0.9745 0.9645 0.3695; 0.0117 0.5196 0.2767; 0.5366 0.6551 0.2728", "Gd": "0.0641 0.4519 0.7183; 0.3984 0.0187 0.7051", "Hf": "0.1236 0.0422 0.6277; 0.6324 0.0582 0.6247; 0.1660 0.4616 0.5366; 0.6686 0.4639 0.5359; 0.2089 0.0433 0.4475; 0.7109 0.0549 0.4463; 0.2562 0.4480 0.3582; 0.7440 0.4823 0.3563; 0.2505 0.9375 0.2839; 0.7883 0.0736 0.2736"}}, "notes_on_the_results": {"doubts": ["With the host's own atoms put back, the film with the dopants in the second layer relaxes in PET-MAD to 0.72 eV over the undoped film, so its values probably include a lasting rearrangement of the host.", "With the dopants in the second layer, the O vacancy has ended at or partly at the top face, so the values there include its own segregation."]}, "run_times": ["a crystal's r²SCAN+rVV10 relaxation in VASP, with steps from PET-MAD, 7 runs (12 to 24 atoms): 246 to 776 s each on 16 vCPUs (AMD EPYC, Intel Xeon).", "a search of the faces with the learned potential PET-MAD, 4 runs (36 to 72 atoms): 219 to 600 s each on 16 vCPUs (AMD EPYC, Intel Xeon).", "a film's r²SCAN+rVV10 relaxation in VASP, with steps from PET-MAD, 15 runs (36 to 72 atoms): 715 to 2,217 s each on 16 vCPUs (AMD EPYC, Intel Xeon).", "a search of the dopants' sites with the learned potential PET-MAD, 12 runs (71 atoms): 252 to 524 s each on 32 vCPUs (AMD EPYC, Intel Xeon).", "a search of the dopants' sites with the learned potential PET-MAD, 14 runs (71 atoms): 19 to 116 s each on 8 vCPUs (AMD EPYC, Intel Xeon).", "a film's single points in VASP, in r²SCAN+rVV10, r²SCAN, PBEsol and the LDA, with Bader's charges by critic2, 4 runs (71 to 72 atoms): 1,381 to 3,184 s each on 16 vCPUs (AMD EPYC, Intel Xeon).", "a film's one-shot HSE06 single point in VASP, after one in r²SCAN+rVV10, 4 runs (71 to 72 atoms): 754 to 1,168 s each on 16 vCPUs (AMD EPYC).", "a crystal's single points in VASP, in r²SCAN+rVV10, r²SCAN, PBEsol and the LDA, with Bader's charges by critic2 (24 atoms): 379 s on 8 vCPUs (AMD EPYC).", "a crystal's one-shot HSE06 single point in VASP, after one in r²SCAN+rVV10, 2 runs (24 to 40 atoms): 148 to 790 s each on 16 vCPUs (AMD EPYC).", "a crystal's r²SCAN+rVV10 relaxation in VASP, with steps from PET-MAD (40 atoms): 1,020 s on 32 vCPUs (Intel Xeon).", "a crystal's single points in VASP, in r²SCAN+rVV10, r²SCAN, PBEsol and the LDA, with Bader's charges by critic2 (40 atoms): 700 s on 32 vCPUs (AMD EPYC).", "a crystal's single points in VASP, in r²SCAN+rVV10, r²SCAN, PBEsol and the LDA, with Bader's charges by critic2 (12 atoms): 176 s on 16 vCPUs (AMD EPYC).", "a crystal's one-shot HSE06 single point in VASP, after one in r²SCAN+rVV10 (12 atoms): 135 s on 8 vCPUs (AMD EPYC)."]}